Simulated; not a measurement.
{"formula": "HoMgIn", "space_group": "P-62m", "property": "Seebeck coefficient against doping and temperature", "of": {"carriers": "holes"}, "method": {"name": "Boltzmann equation at a constant relaxation time, on HSE06's bands without spin–orbit coupling, as our own script fitted them to its levels and r²SCAN's", "program": "Our DFT code and BoltzTraP2 26.3.1", "known_error": "In our tests on five undoped semimetals at 300 K, it had the wrong sign in two, and missed the measured coefficients by 8 to 79 μV/K, while it gave another, Fe₂VAl, a false gap of about 1 eV. In later tests with our DFT code on ScAs and WSi₂, whose bands overlap by over 1 eV, it had the right signs, and missed their small coefficients by up to 7 μV/K. Our only test on a doped crystal whose bands overlap by over 0.1 eV in r²SCAN was Cu₃SbSe₄, which is really a semiconductor, and there it missed measured coefficients by up to 370 μV/K. Those tests were with spin–orbit coupling."}, "notes": ["Each mass is that of one parabolic band with as many holes and the same conductivity or Seebeck coefficient. Those are of the holes alone, and count the undoped crystal's own among them.", "The values without an axis are for grains of all orientations side by side.", "While one sign of carrier conducts, the coefficient depends on how the relaxation time changes with energy, and not on its length. The second set of values has scattering in proportion to the density of states, which in doped crystals missed measurements by more, nearly always falling short, and sometimes had the wrong sign. Among undoped semimetals it had the measured sign in CoSi, NbP, NbAs, TaAs and ScAs, but on r²SCAN's bands not in Fe₂VAl.", "Doping only moves the Fermi level in the static crystal's bands, which is crude at 10²¹ per cm³. Phonon drag and polarons are left out, and whether the crystal can be so doped or so heated isn't calculated.", "The remaining notes are on the crystal's structure and ground state.", "Ho is calculated as trivalent, with its 4f electrons held in the core, so their moment and levels are left out. Its PAW file is pslibrary's, regenerated with an added f projector that was set by agreement with VASP."], "caution": "Some of these results are doubtful; see the notes after them.", "values": {"net_doping_per_cm3": [1e+18, 1e+19, 1e+20, 1e+21], "seebeck_coefficient_microvolt_per_K": {"300 K": [-12, -12, -12, 13], "600 K": [-22, -22, -21, 21], "900 K": [-27, -26, -25, 25]}, "seebeck_coefficient_with_scattering_by_density_of_states_microvolt_per_K": {"300 K": [2, 1, 0, -15], "600 K": [4, 4, 1, -24], "900 K": [4, 4, 1, -26]}, "seebeck_coefficient_by_axis_microvolt_per_K": {"a": {"300 K": [-5, -5, -4, 11], "600 K": [-9, -9, -8, 22], "900 K": [-14, -13, -10, 31]}, "c": {"300 K": [-17, -17, -18, 16], "600 K": [-32, -32, -33, 20], "900 K": [-37, -37, -37, 19]}}, "conductivity_over_relaxation_time_1e18_per_ohm_m_s": {"300 K": [79, 79, 76, 59], "600 K": [79, 78, 76, 65], "900 K": [79, 79, 77, 71]}, "conductivity_over_relaxation_time_by_axis_1e18_per_ohm_m_s": {"a": {"300 K": [52, 52, 52, 51], "600 K": [53, 53, 52, 53], "900 K": [54, 54, 53, 56]}, "c": {"300 K": [130, 130, 120, 76], "600 K": [130, 130, 120, 88], "900 K": [130, 130, 120, 100]}}, "undoped_seebeck_coefficient_microvolt_per_K": {"300 K": -12, "600 K": -22, "900 K": -27}, "undoped_seebeck_coefficient_with_scattering_by_density_of_states_microvolt_per_K": {"300 K": 2, "600 K": 4, "900 K": 4}, "undoped_seebeck_coefficient_by_axis_microvolt_per_K": {"a": {"300 K": -5, "600 K": -9, "900 K": -14}, "c": {"300 K": -17, "600 K": -32, "900 K": -37}}, "undoped_conductivity_over_relaxation_time_1e18_per_ohm_m_s": {"300 K": 79, "600 K": 79, "900 K": 79}, "undoped_conductivity_over_relaxation_time_by_axis_1e18_per_ohm_m_s": {"a": {"300 K": 52, "600 K": 53, "900 K": 54}, "c": {"300 K": 130, "600 K": 130, "900 K": 130}}, "undoped_carriers_of_each_sign_per_cm3": {"300 K": 3.6e+20, "600 K": 3.9e+20, "900 K": 4.4e+20}, "fermi_level_below_the_valence_band_top_eV": {"300 K": [0.61, 0.61, 0.63, 0.87], "600 K": [0.61, 0.62, 0.64, 0.86], "900 K": [0.63, 0.63, 0.65, 0.84]}, "conductivity_mass_in_electron_masses": {"300 K": [0.32, 0.32, 0.33, 0.49], "600 K": [0.33, 0.34, 0.35, 0.49], "900 K": [0.36, 0.36, 0.37, 0.5]}, "seebeck_mass_in_electron_masses": {"300 K": [0.32, 0.32, 0.33, 0.66], "600 K": [0.34, 0.34, 0.35, 0.77], "900 K": [0.4, 0.4, 0.42, 0.81]}, "highest_power_factor_over_relaxation_time_1e10_W_per_m_K2_s": {"300 K": 1.0, "600 K": 3.0, "900 K": 4.5}, "doping_at_that_power_factor_per_cm3": {"300 K": 1e+21, "600 K": 1e+21, "900 K": 1e+21}, "seebeck_coefficient_at_that_power_factor_microvolt_per_K": {"300 K": 13, "600 K": 21, "900 K": 25}, "overlap_of_these_bands_eV": 0.83}, "structure": {"cell": {"a": 7.469, "c": 4.644}, "sites": [["Ho", "3f", 0.4349, 0, 0], ["Mg", "3g", 0.7585, 0, 0.5], ["In", "1a", 0, 0, 0], ["In", "2d", "1/3", "2/3", 0.5]], "relaxed_in": "r²SCAN", "starting_structure": "a calculated one from the Materials Project"}, "ground_state": {"method": "r²SCAN", "program": "our DFT code", "energy_above_hull_meV_per_atom": 0, "magnetic_order_without_4f_moments": "none"}, "notes_on_the_results": {"notes": ["The bands are r²SCAN's, corrected by a fit to HSE06's own levels at 75 k-points. Near the edges the fit misses a point that is left out of it by about 12 meV, on average.", "The bands have an overlap of 0.83 eV, against an overlap of 0.75 eV in r²SCAN. A narrow gap or an overlap can change much with the method, and these results with it. The 4f electrons of Ho are held in the core. That leaves out their moments, which would scatter the carriers, and their levels, which may lie in the gap and trap them.", "Within 0.3 eV of their top, the valence bands have maxima at Γ (one valley, shared by 2 bands).", "These bands leave out spin–orbit coupling, which our DFT code can't give with the PAW files that we made to hold 4f in the core. It would change the coefficient wherever it splits or moves a band's edge, and may well split the holes', which several bands share. In VASP's r²SCAN, the bands have an overlap of 0.79 eV with it, and an overlap of 0.76 eV without.", "BoltzTraP2 interpolated the bands from 618 k-points that symmetry leaves distinct, and misses further points in and around the overlap by about 2 meV.", "If the real crystal has a gap, even HSE06 may leave it too narrow or closed, since the structure was relaxed without one, which can move the bonds that set it.", "The undoped crystal's own electrons and holes change the coefficient by 10 μV/K or more up to 10²⁰ per cm³ at 300 K, up to 10²¹ at 600 K and up to 10²¹ at 900 K, and the second set's often at heavier doping and lower temperature too. Those values, of which some even have their sign reversed, hang on the overlap, and on giving electrons and holes the same relaxation time.", "The undoped values hang on the overlap, and the coefficient above all on the assumption that electrons and holes have the same relaxation time. At 300, 600 and 900 K the two sets disagree even in its sign, so the bands alone don't settle it.", "The highest power factor is sought among the dopings of 10¹⁷ to 10²¹ per cm³ that give the coefficient the carriers' own sign, and leave the Fermi level within 0.5 eV of the overlap. At 300, 600 and 900 K it is still rising at one of those limits. At 300, 600 and 900 K its coefficient is under 100 μV/K in size, so the carriers' own conduction of heat would leave a poor thermoelectric.", "The remaining notes are on the crystal's structure and ground state.", "Learned potentials relaxed some other structures of this formula and put them higher, and DFT didn't calculate them, so one may still be lower."]}, "run_times": {"this_property": ["Our DFT code, r²SCAN single point with band energies, 4 runs (9 atoms, 324 k-points): from 11 s (bands at 9 k-points) to 26 s (bands at 20 k-points) on 4 vCPUs, summing to 69 s.", "Our DFT code, r²SCAN single point with band energies, 5 runs (9 atoms, 324 k-points): from 9 s (bands at 133 k-points) to 12 s (bands at 127 k-points) on 16 vCPUs (AMD EPYC), summing to 54 s.", "Gaussian-process model of a hybrid's correction to the bands, 4 runs: 2 s each on 4 vCPUs (AMD EPYC), summing to 8 s.", "Our DFT code, HSE06 single point with band energies, 3 runs (9 atoms, 45 k-points, light settings): from 2.9 min (bands at 20 k-points) to 4.9 min (bands at 26 k-points) on 16 vCPUs (AMD EPYC), summing to 11 min.", "BoltzTraP2, band interpolation and Boltzmann transport (9 atoms, 13 bands, 618 irreducible k-points): 23 s on 4 vCPUs (AMD EPYC).", "BoltzTraP2, band interpolation and search for valleys (9 atoms, 13 bands, 618 irreducible k-points): 17 s on 4 vCPUs (AMD EPYC).", "Together these used 3.3 vCPU-hours."]}}